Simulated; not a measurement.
{"material": "amorphous Al₉₀Si₁₀ oxide", "nominal_atomic_percent": {"Al": 35.29, "O": 60.78, "Si": 3.92}, "how_its_cells_were_made": "The learned potential PET-MAD-S 1.6 cooled 6 melts of about 102 atoms (starting temperature 3100 to 3600 K) at 68 to 78 K/ps, with its pressure corrected to DFT's, to 45% of their starting temperature, and then to 300 K in a few ps. VASP, in r²SCAN+rVV10 without spin, then relaxed each glass's atoms and volume at 0 K. Springs kept the hot anions from pairing. So fast a quench leaves more disorder than a real glass has, and the composition may really crystallise or unmix.", "cell": "Number 3 of 6. One cell's values scatter about the glass's.", "atoms_in_the_cell": {"Al": 36, "O": 62, "Si": 4}, "structure": {"method": "A learned potential's quench, last relaxed in r²SCAN+rVV10 by our DFT code.", "cubic_cell_side_angstrom": 10.26, "positions_angstrom": {"Al": [[9.2, 8.12, 0.91], [7.77, 9.73, 2.94], [7.72, 6.15, 4.18], [6.86, 3.25, 5.22], [9.16, 8.28, 7.07], [8.58, 1.99, 3.01], [5.71, 8.48, 4.3], [1.96, 5.19, 6.6], [10.16, 8.05, 3.99], [6.13, 7.35, 9.89], [1.9, 1.61, 8.44], [5.29, 1.57, 9.22], [3.77, 2.96, 6.86], [3.5, 7.48, 0.33], [4.76, 5.37, 5.17], [0.69, 2.69, 5.4], [7.84, 2.42, 8.19], [1.39, 5.96, 1.37], [5.22, 9.9, 1.38], [9.25, 5.12, 6.63], [1.13, 2.11, 0.82], [8.76, 1.03, 0.29], [6.74, 6.57, 7.39], [2.61, 4.1, 3.37], [1.22, 6.83, 8.8], [6.94, 9.71, 8.63], [5.38, 5.33, 2.15], [3.86, 7.51, 7.41], [1.03, 10.12, 6.07], [9.96, 3.88, 9.03], [8.45, 0.68, 5.88], [5.87, 4.36, 9.75], [0.88, 9.47, 9.34], [2.91, 4.19, 9.39], [9.95, 4.78, 3.79], [4.11, 2.51, 1.73]], "O": [[2.85, 6.72, 1.95], [4.28, 4.07, 2.72], [0.47, 5.29, 8.01], [4.89, 1.27, 0.67], [1.36, 0.04, 7.77], [7.1, 2.78, 3.59], [9.62, 6.44, 4.42], [2.25, 6.83, 7.23], [6.08, 9.32, 2.79], [9.8, 3.01, 3.98], [0.47, 4.52, 5.65], [8.5, 5.31, 2.67], [5.85, 9.77, 5.47], [5.2, 3.75, 5.84], [10.14, 1.23, 5.97], [1.88, 2.59, 6.85], [3.66, 9.11, 6.77], [2.15, 0.14, 4.76], [6.71, 4.59, 1.06], [6.2, 3.02, 8.72], [3.69, 2.05, 8.48], [5.48, 0.3, 7.93], [9.51, 9.63, 0.02], [1.48, 8.3, 3.33], [3.67, 8.96, 1.6], [7.76, 0.77, 1.76], [8.44, 0.48, 4.17], [7.3, 1.01, 9.36], [2.04, 8.18, 9.76], [9.26, 4.59, 0.21], [1.14, 4.93, 2.77], [9.08, 8.59, 2.62], [4.42, 7.47, 9.06], [9.38, 2.13, 9.16], [1.59, 0.76, 10.07], [8.65, 3.97, 7.79], [2.37, 2.83, 1.77], [6.39, 5.72, 8.88], [6.14, 9.15, 0.06], [7.47, 2.05, 6.43], [4.09, 1.37, 5.86], [10.25, 8.07, 8.4], [3.3, 4.51, 7.68], [5.91, 5.73, 3.8], [2.21, 5.69, 10.03], [4.08, 7.9, 4.05], [8.25, 9.8, 7.23], [7.3, 7.8, 4.52], [6.89, 8.02, 8.31], [5.11, 6.63, 0.98], [3.0, 5.12, 4.98], [1.4, 3.19, 9.52], [0.12, 6.91, 0.82], [10.18, 8.78, 5.64], [5.19, 6.6, 6.44], [9.81, 1.97, 1.52], [7.87, 4.77, 5.38], [2.27, 2.67, 4.39], [7.81, 6.95, 0.61], [4.32, 3.86, 0.14], [4.1, 1.28, 3.12], [8.44, 6.67, 6.89]], "Si": [[3.18, 1.29, 4.41], [8.19, 5.39, 1.07], [4.76, 10.22, 6.51], [2.99, 8.09, 2.88]]}}, "density": {"method": "The volume that VASP's r²SCAN+rVV10 gave after the learned potential's quench.", "known_error": "It was 4% from the measured density (root mean square) in 45 oxide glasses and dense films.", "g_per_cm3": 3.19}, "thermal_conductivity": {"method": "Calculated by the harmonic theory of Allen and Feldman, in r²SCAN+rVV10 without spin, by our plane-wave PAW DFT code. That relaxed the cell's atoms again at its volume, to 0.003 eV/Å, and found its force constants by perturbation theory, at 500 eV and Γ. They were interpolated to 4×4×4 wavevectors, with the long-ranged forces of the Born charges. A mode's diffusivity sums its couplings to the others by the heat flux, and we gave that sum's delta function a Gaussian's standard deviation of 1.5 meV, which is four spacings of the lower half of the modes. The modes have Bose–Einstein statistics, and the structure is frozen at every temperature. Anharmonicity, the long free paths of sound waves, any electrons' heat and a film's interfaces are left out.", "known_error": "It usually reads low, and it failed its check on films. For about 55 bulk oxide glasses at room temperature, it gave a median 0.8 of the measured value, and 0.65 to 1.1 for eight in ten. About a quarter of those were measured as diffusivities, which we multiplied by our own heat capacities. For 19 oxide and nitride films the median was 0.8 too, but that range was 0.5 to 1.6, and it predicted the changes between one laboratory's films no better than assuming none. In–Zn and In–Ga–Zn oxides read 0.45 to 0.75, and no oxide of Hf or Zr could be checked. Other temperatures are nearly unchecked, and the cold values can be much lower still, as Si₃N₄'s was at 100 K.", "at_300_k_w_per_m_k": 1.56, "along_x_y_and_z_at_300_k_w_per_m_k": [1.55, 1.53, 1.59], "by_temperature_w_per_m_k": {"100 K": 0.572, "150 K": 0.926, "200 K": 1.2, "250 K": 1.41, "300 K": 1.56, "400 K": 1.75, "500 K": 1.87, "600 K": 1.93}}, "dielectric_response": {"method": "Perturbation theory in r²SCAN+rVV10 by our DFT code, on a shifted 2×2×2 mesh, with the ions' part from the harmonic modes at Γ. One soft mode can dominate that part in a cell.", "known_error": "These weren't themselves checked against measurements. In 356 oxide cells both constants were a median 2% above those of a method in VASP, whose static constant erred by about 25% against measured oxides. That one was 1.6 to 1.8 times too high for five of nine films with much La or Zr, and only 0.4 to 0.6 of the four highest measured constants, those of Nb₂O₅, SrTa₂O₆, LaLuO₃ and a bismuth borate.", "electronic_dielectric_constant": 2.82, "static_dielectric_constant": 9.92, "mean_born_charges_e": {"Al": 2.81, "O": -1.84, "Si": 3.21}}, "run_times": ["r²SCAN+rVV10 relaxation, perturbation theory with a field and Allen–Feldman sums in our DFT code (102 atoms): 314 s on 16 vCPUs (AMD EPYC)."]}